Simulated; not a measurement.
{"formula": "SrIrGaSn", "space_group": "R3m", "property": "Bader charges", "method": {"name": "r²SCAN, with Bader's analysis of the density", "program": "our DFT code", "known_error": "In our tests on over 100 crystals, our DFT code's and VASP's mean charges of an element differed by 0.01 e in the median, and by about 0.3 e at most, in perchlorates, where our DFT code's match a calculation with all the electrons."}, "notes": ["A Bader charge is not an oxidation state: in a salt it's usually smaller, and in an alloy it also counts how the atoms share the space.", "Our own script averages the atoms' charges, and gives any maximum of the density on a bond between two like atoms of a non-metal or metalloid to those atoms.", "Electrons between the atoms, as in an electride, count as an atom's unless the density has a maximum there.", "The values leave out spin–orbit coupling."], "values": {"mean_charges_e": {"Sr": 1.39, "Ir": -1.53, "Ga": 0.13, "Sn": 0.02}, "mean_basin_volumes_Å3": {"Sr": 20.2, "Ir": 28.8, "Ga": 18.4, "Sn": 29.0}}, "structure": {"cell": {"a": 4.383, "c": 17.395}, "sites": [["Sr", "3a", 0, 0, 0], ["Ir", "3a", 0, 0, 0.1944], ["Ga", "3a", 0, 0, 0.5518], ["Sn", "3a", 0, 0, 0.7997]], "relaxed_in": "r²SCAN", "starting_structure": "a calculated one from the Alexandria database"}, "ground_state": {"method": "r²SCAN", "program": "our DFT code", "energy_above_hull_meV_per_atom": 89, "magnetic_order": "none"}, "run_times": {"this_property": ["Our DFT code, r²SCAN single point with Bader charges (4 atoms, 2,560 k-points): 50 s on 4 vCPUs (Intel Xeon)."]}}